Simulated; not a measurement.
{"material": "β-Al₁.₂₅In₀.₅Ga₀.₂₅O₃/β-AlIn₀.₂₅Ga₀.₇₅O₃ on β-Ga₂O₃(−201)", "family": "junctions of β-Ga₂O₃'s alloys", "design": {"substrate": "beta-Ga2O3", "face": "-201", "first": "beta-Al1.25In0.5Ga0.25O3", "second": "beta-AlIn0.25Ga0.75O3"}, "junction": "β-Al₁.₂₅In₀.₅Ga₀.₂₅O₃/β-AlIn₀.₂₅Ga₀.₇₅O₃ on β-Ga₂O₃(−201)", "structure": "β-gallia", "substrate": "β-Ga₂O₃", "face": "(−201)", "method": {"program": "dft", "version": "0.2.0 for most permittivities and relaxations of superlattices", "settings": "PAW at 520 eV. Each layer is relaxed in r²SCAN as a strained bulk crystal. Its band edges are those of a dielectric-dependent hybrid, which is PBE0 with its share of exact exchange set once to the inverse of the layer's electronic permittivity in r²SCAN. r²SCAN adds the shifts from a finer k-mesh and from spin–orbit coupling. The potentials at the atoms of an r²SCAN superlattice line up the two layers, whose middles are held while the interfaces relax, and the barriers are the mean of its two interfaces'."}, "check_against_measurements": {"summary": "The barrier for electrons was compared with 10 measured junctions of β-(Al,Ga)₂O₃ on β-Ga₂O₃ (Bhuiyan et al., 2020, 2021 and 2023; Wakabayashi et al., 2018), each a valence offset from photoemission plus measured gaps, with up to 52% Al, which was rounded to eighths. Its mean error was 0.07 eV in a value and 0.12 eV in a change between two junctions, but nine of the ten come from one laboratory and are uncertain by 0.15 to 0.2 eV, and four are on (100), which isn't offered here since its calculated value depends by up to 0.2 eV on where the alloy's cell is cut. The barrier for holes, on which the type of alignment rests, failed its check, and the face's effect, alloys with In or more Al, other substrates and the gaps are unchecked.", "properties": {"barrier for electrons": {"bar": "met", "least_change_taken_as_resolved": "0.2 eV"}}, "failed": {"barrier for holes": "an error in a change of 0.133 eV, against a bar of 0.06 and 0.125 for predicting no change"}}, "warnings": "An alloy is one small ordered cell, the interfaces are undoped, and the atoms don't vibrate. Whether a layer could be grown, or would relax its strain, separate or take another structure, is untested.", "definitions": "The barrier for electrons is the second layer's conduction edge less the first's, and that for holes is the first's valence edge less the second's. Of the four methods, the last is the result, and the only one that the check against measurements speaks of. The substrate only sets the lattice in the plane. Strain is positive under tension, against a lattice that in an alloy is interpolated linearly between calculated ones.", "barriers_from_the_first_layer_into_the_second_eV": {"r²SCAN": {"electrons": -0.035, "holes": 0.222}, "HSE06": {"electrons": -0.001, "holes": 0.221}, "dielectric-dependent hybrid": {"electrons": -0.016, "holes": 0.177}, "that hybrid with spin–orbit coupling": {"electrons": -0.016, "holes": 0.176}}, "calculated_alignment": "between straddling and staggered, as one barrier is under 0.1 eV", "layers": [{"material": "β-Al₁.₂₅In₀.₅Ga₀.₂₅O₃", "is_an_ordered_model_of_an_alloy": true, "strains_along_the_cell_vectors_in_the_plane_percent": [-1.17, -0.43], "principal_strains_in_the_plane_percent": [-1.17, -0.43], "strain_along_the_growth_percent": 1.04, "mean_bonds_A": {"In–O": 2.131, "Al–O": 1.967, "Al–O in tetrahedra": 1.781, "Ga–O in tetrahedra": 1.821}, "electronic_permittivity_r2scan": 3.32, "share_of_exact_exchange": 0.301, "orbitals_of_the_edges_r2scan": {"valence": {"O 2p": 0.97, "Al 3p": 0.019}, "conduction": {"O 2s": 0.272, "O 2p": 0.119, "In 5s": 0.265, "In 5p": 0.023, "Al 3s": 0.17, "Al 3p": 0.009, "Ga 4s": 0.141}}, "gap_eV": {"r²SCAN": 3.265, "HSE06": 4.337, "dielectric-dependent hybrid": 5.584, "that hybrid with spin–orbit coupling": 5.586}, "structure_before_relaxing_A": {"symbols": ["O", "O", "O", "O", "O", "O", "O", "O", "O", "O", "O", "O", "In", "Al", "In", "Al", "Al", "Al", "Al", "Ga"], "cell": [[14.736743, 0.0, 0.0], [0.0, 3.039, 0.0], [3.444544, 0.0, 4.696088]], "positions": [[3.296923, 0.0, 1.019051], [10.665294, 1.5195, 1.019051], [13.062981, 0.0, 1.033139], [5.694609, 1.5195, 1.033139], [8.222229, 0.0, 1.244463], [15.590601, 1.5195, 1.244463], [9.959059, 0.0, 3.451625], [2.590687, 1.5195, 3.451625], [5.118307, 0.0, 3.662949], [12.486679, 1.5195, 3.662949], [14.884365, 0.0, 3.677037], [7.515993, 1.5195, 3.677037], [5.03116, 0.0, 0.028177], [12.399532, 1.5195, 0.028177], [13.150128, 0.0, 4.667912], [5.781756, 1.5195, 4.667912], [14.736586, 0.0, 1.807994], [7.368214, 1.5195, 1.807994], [3.444702, 0.0, 2.888094], [10.813073, 1.5195, 2.888094]]}, "structure_after_relaxing_A": {"symbols": ["O", "O", "O", "O", "O", "O", "O", "O", "O", "O", "O", "O", "In", "Al", "In", "Al", "Al", "Al", "Al", "Ga"], "cell": [[14.736743, 0.0, 0.0], [0.0, 3.039, 0.0], [3.430184, 0.0, 4.722011]], "positions": [[3.095505, 0.0, 1.123852], [10.918513, 1.5195, 0.992633], [13.229359, -0.0, 0.895846], [5.720578, 1.5195, 1.208305], [8.084279, 0.0, 1.398273], [15.520589, 1.5195, 1.27329], [10.021663, -0.0, 3.37841], [2.645405, 1.5195, 3.436139], [4.931233, 0.0, 3.813893], [12.537197, 1.5195, 3.503108], [15.072173, -0.0, 3.593595], [7.247699, 1.5195, 3.686165], [4.952433, 0.0, 0.028841], [12.579354, 1.5195, -0.063637], [13.196199, 0.0, 4.73338], [5.581914, 1.5195, 4.759197], [14.77426, -0.0, 1.795963], [7.295147, 1.5195, 1.911477], [3.383187, 0.0, 2.924111], [10.882584, 1.5195, 2.827267]]}}, {"material": "β-AlIn₀.₂₅Ga₀.₇₅O₃", "is_an_ordered_model_of_an_alloy": true, "strains_along_the_cell_vectors_in_the_plane_percent": [0.11, 0.6], "principal_strains_in_the_plane_percent": [0.11, 0.6], "strain_along_the_growth_percent": -0.18, "mean_bonds_A": {"In–O": 2.132, "Al–O": 1.955, "Al–O in tetrahedra": 1.797, "Ga–O in tetrahedra": 1.841}, "electronic_permittivity_r2scan": 3.4, "share_of_exact_exchange": 0.294, "orbitals_of_the_edges_r2scan": {"valence": {"O 2p": 0.98, "Al 3p": 0.007}, "conduction": {"O 2s": 0.286, "O 2p": 0.09, "In 5s": 0.165, "Al 3s": 0.14, "Al 3p": 0.008, "Ga 4s": 0.296, "Ga 4p": 0.011}}, "gap_eV": {"r²SCAN": 3.452, "HSE06": 4.558, "dielectric-dependent hybrid": 5.746, "that hybrid with spin–orbit coupling": 5.746}, "structure_before_relaxing_A": {"symbols": ["O", "O", "O", "O", "O", "O", "O", "O", "O", "O", "O", "O", "In", "Al", "Al", "Al", "Al", "Ga", "Ga", "Ga"], "cell": [[14.736743, 0.0, 0.0], [0.0, 3.039, 0.0], [3.399113, 0.0, 4.64372]], "positions": [[3.287064, 0.0, 1.007687], [10.655436, 1.5195, 1.007687], [13.052986, 0.0, 1.021618], [5.684614, 1.5195, 1.021618], [8.21019, 0.0, 1.230586], [15.578561, 1.5195, 1.230586], [9.925667, 0.0, 3.413134], [2.557295, 1.5195, 3.413134], [5.082871, 0.0, 3.622101], [12.451243, 1.5195, 3.622101], [14.848792, 0.0, 3.636033], [7.480421, 1.5195, 3.636033], [5.030887, 0.0, 0.027862], [12.399259, 1.5195, 0.027862], [13.104969, 0.0, 4.615858], [5.736597, 1.5195, 4.615858], [14.719095, 0.0, 1.787832], [7.350723, 1.5195, 1.787832], [3.416761, 0.0, 2.855888], [10.785133, 1.5195, 2.855888]]}, "structure_after_relaxing_A": {"symbols": ["O", "O", "O", "O", "O", "O", "O", "O", "O", "O", "O", "O", "In", "Al", "Al", "Al", "Al", "Ga", "Ga", "Ga"], "cell": [[14.736743, 0.0, 0.0], [0.0, 3.039, 0.0], [3.457972, 0.0, 4.645334]], "positions": [[3.086415, -0.0, 1.039402], [10.767734, 1.5195, 0.932976], [13.088442, -0.0, 0.976015], [5.774013, 1.5195, 1.174379], [8.386043, 0.0, 1.196923], [15.463476, 1.5195, 1.257423], [10.16043, 0.0, 3.339848], [2.503892, 1.5195, 3.447463], [4.974859, -0.0, 3.753018], [12.619109, 1.5195, 3.677327], [14.897972, -0.0, 3.597919], [7.332486, 1.5195, 3.600368], [5.01572, -0.0, -0.014876], [12.409303, 1.5195, -0.00709], [13.279413, 0.0, 4.608712], [5.621607, 1.5195, 4.675388], [14.690687, -0.0, 1.784245], [7.488544, 1.5195, 1.744209], [3.359591, -0.0, 2.887664], [11.027418, 1.5195, 2.782024]]}}], "superlattice": {"thicknesses_A": {"β-Al₁.₂₅In₀.₅Ga₀.₂₅O₃": 14.2, "β-AlIn₀.₂₅Ga₀.₇₅O₃": 13.9}, "atoms_held": [1, 4, 7, 10, 13, 16, 19, 22, 25, 28, 31, 34, 37, 40, 43, 46, 49, 52, 55, 58, 61, 64, 67, 70, 73, 76, 79, 82, 85, 88, 91, 94, 97, 100, 103, 106, 109, 112, 115, 118], "structure_before_relaxing_A": {"symbols": ["O", "O", "O", "O", "O", "O", "O", "O", "O", "O", "O", "O", "O", "O", "O", "O", "O", "O", "O", "O", "O", "O", "O", "O", "O", "O", "O", "O", "O", "O", "O", "O", "O", "O", "O", "O", "In", "In", "In", "Al", "Al", "Al", "In", "In", "In", "Al", "Al", "Al", "Al", "Al", "Al", "Al", "Al", "Al", "Al", "Al", "Al", "Ga", "Ga", "Ga", "O", "O", "O", "O", "O", "O", "O", "O", "O", "O", "O", "O", "O", "O", "O", "O", "O", "O", "O", "O", "O", "O", "O", "O", "O", "O", "O", "O", "O", "O", "O", "O", "O", "O", "O", "O", "In", "In", "In", "Al", "Al", "Al", "Al", "Al", "Al", "Al", "Al", "Al", "Al", "Al", "Al", "Ga", "Ga", "Ga", "Ga", "Ga", "Ga", "Ga", "Ga", "Ga"], "cell": [[14.736743, 0.0, 0.0], [0.0, 3.039, 0.0], [5.927725, 0.0, 28.102035]], "positions": [[3.095505, 0.0, 1.123852], [6.525689, 0.0, 5.845863], [9.955873, 0.0, 10.567874], [10.918513, 1.5195, 0.992633], [14.348697, 1.5195, 5.714644], [3.042138, 1.5195, 10.436655], [13.229359, 0.0, 0.895846], [1.9228, 0.0, 5.617857], [5.352984, 0.0, 10.339868], [5.720578, 1.5195, 1.208305], [9.150762, 1.5195, 5.930316], [12.580946, 1.5195, 10.652327], [8.084279, 0.0, 1.398273], [11.514463, 0.0, 6.120284], [14.944647, 0.0, 10.842295], [0.783846, 1.5195, 1.27329], [4.21403, 1.5195, 5.995301], [7.644214, 1.5195, 10.717312], [10.021663, 0.0, 3.37841], [13.451847, 0.0, 8.100421], [16.882031, 0.0, 12.822432], [2.645405, 1.5195, 3.436139], [6.075589, 1.5195, 8.15815], [9.505773, 1.5195, 12.880161], [4.931233, 0.0, 3.813893], [8.361417, 0.0, 8.535904], [11.791601, 0.0, 13.257915], [12.537197, 1.5195, 3.503108], [15.967381, 1.5195, 8.225119], [4.660822, 1.5195, 12.94713], [15.072173, 0.0, 3.593595], [3.765614, 0.0, 8.315606], [7.195798, 0.0, 13.037617], [7.247699, 1.5195, 3.686165], [10.677883, 1.5195, 8.408176], [14.108067, 1.5195, 13.130187], [4.952433, 0.0, 0.028841], [8.382617, 0.0, 4.750852], [11.812801, 0.0, 9.472863], [18.507079, 1.5195, 28.038398], [1.272795, 1.5195, 4.658374], [4.702979, 1.5195, 9.380385], [13.196199, 0.0, 4.73338], [16.626383, 0.0, 9.455391], [5.319824, 0.0, 14.177402], [5.581914, 1.5195, 4.759197], [9.012098, 1.5195, 9.481208], [12.442282, 1.5195, 14.203219], [14.77426, 0.0, 1.795963], [3.467701, 0.0, 6.517974], [6.897885, 0.0, 11.239985], [7.295147, 1.5195, 1.911477], [10.725331, 1.5195, 6.633488], [14.155515, 1.5195, 11.355499], [3.383187, 0.0, 2.924111], [6.813371, 0.0, 7.646122], [10.243555, 0.0, 12.368133], [10.882584, 1.5195, 2.827267], [14.312768, 1.5195, 7.549278], [3.006209, 1.5195, 12.271289], [13.376967, 0.0, 15.205435], [16.834939, 0.0, 19.850769], [5.556168, 0.0, 24.496103], [6.321543, 1.5195, 15.099009], [9.779515, 1.5195, 19.744343], [13.237487, 1.5195, 24.389677], [8.642251, 0.0, 15.142048], [12.100223, 0.0, 19.787382], [15.558195, 0.0, 24.432716], [16.064565, 1.5195, 15.340412], [4.785794, 1.5195, 19.985746], [8.243766, 1.5195, 24.63108], [3.939852, 0.0, 15.362956], [7.397824, 0.0, 20.00829], [10.855796, 0.0, 24.653624], [11.017285, 1.5195, 15.423456], [14.475257, 1.5195, 20.06879], [17.933229, 1.5195, 24.714124], [5.714239, 0.0, 17.505881], [9.172211, 0.0, 22.151215], [12.630183, 0.0, 26.796549], [12.794444, 1.5195, 17.613496], [16.252416, 1.5195, 22.25883], [19.710388, 1.5195, 26.904164], [15.265411, 0.0, 17.919051], [18.723383, 0.0, 22.564385], [7.444612, 0.0, 27.209719], [8.172918, 1.5195, 17.84336], [11.63089, 1.5195, 22.488694], [15.088862, 1.5195, 27.134028], [10.451781, 0.0, 17.763952], [13.909753, 0.0, 22.409286], [17.367725, 0.0, 27.05462], [17.623038, 1.5195, 17.766401], [6.344267, 1.5195, 22.411735], [9.802239, 1.5195, 27.057069], [15.306272, 0.0, 14.151157], [4.027501, 0.0, 18.796491], [7.485473, 0.0, 23.441825], [7.963112, 1.5195, 14.158943], [11.421084, 1.5195, 18.804277], [14.879056, 1.5195, 23.449611], [8.833222, 0.0, 18.774745], [12.291194, 0.0, 23.420079], [15.749166, 0.0, 28.065413], [15.912159, 1.5195, 18.841421], [19.370131, 1.5195, 23.486755], [2.163635, 1.5195, 0.030054], [10.244496, 0.0, 15.950278], [13.702468, 0.0, 20.595612], [17.16044, 0.0, 25.240946], [17.779096, 1.5195, 15.910242], [6.500325, 1.5195, 20.555576], [9.958297, 1.5195, 25.20091], [13.650143, 0.0, 17.053697], [17.108115, 0.0, 21.699031], [5.829344, 0.0, 26.344365], [6.581227, 1.5195, 16.948057], [10.039199, 1.5195, 21.593391], [13.497171, 1.5195, 26.238725]]}, "structure_after_relaxing_A": {"symbols": ["O", "O", "O", "O", "O", "O", "O", "O", "O", "O", "O", "O", "O", "O", "O", "O", "O", "O", "O", "O", "O", "O", "O", "O", "O", "O", "O", "O", "O", "O", "O", "O", "O", "O", "O", "O", "In", "In", "In", "Al", "Al", "Al", "In", "In", "In", "Al", "Al", "Al", "Al", "Al", "Al", "Al", "Al", "Al", "Al", "Al", "Al", "Ga", "Ga", "Ga", "O", "O", "O", "O", "O", "O", "O", "O", "O", "O", "O", "O", "O", "O", "O", "O", "O", "O", "O", "O", "O", "O", "O", "O", "O", "O", "O", "O", "O", "O", "O", "O", "O", "O", "O", "O", "In", "In", "In", "Al", "Al", "Al", "Al", "Al", "Al", "Al", "Al", "Al", "Al", "Al", "Al", "Ga", "Ga", "Ga", "Ga", "Ga", "Ga", "Ga", "Ga", "Ga"], "cell": [[14.736743, 0.0, 0.0], [0.0, 3.039, 0.0], [5.927725, 0.0, 28.102035]], "positions": [[3.136105, 0.0, 1.144961], [6.525689, 0.0, 5.845863], [9.94416, -0.0, 10.552407], [10.714004, 1.5195, 0.942076], [14.348697, 1.5195, 5.714644], [3.044312, 1.5195, 10.435083], [13.107833, -0.0, 0.958208], [1.9228, 0.0, 5.617857], [5.347659, -0.0, 10.334344], [5.877894, 1.5195, 1.202401], [9.150762, 1.5195, 5.930316], [12.562059, 1.5195, 10.63108], [8.313815, 0.0, 1.304809], [11.514463, 0.0, 6.120284], [14.939282, -0.0, 10.821485], [0.744907, 1.5195, 1.261428], [4.21403, 1.5195, 5.995301], [7.641332, 1.5195, 10.712034], [10.055225, 0.0, 3.427759], [13.451847, 0.0, 8.100421], [16.907416, 0.0, 12.812703], [2.644598, 1.5195, 3.439644], [6.075589, 1.5195, 8.15815], [9.50269, 1.5195, 12.868887], [4.937813, 0.0, 3.81733], [8.361417, 0.0, 8.535904], [11.75926, -0.0, 13.219825], [12.520063, 1.5195, 3.470325], [15.967381, 1.5195, 8.225119], [4.711124, 1.5195, 12.928859], [15.064332, -0.0, 3.588064], [3.765614, 0.0, 8.315606], [7.224601, 0.0, 13.018126], [7.303276, 1.5195, 3.627574], [10.677883, 1.5195, 8.408176], [14.075741, 1.5195, 13.070227], [5.041565, 0.0, 0.069257], [8.382617, 0.0, 4.750852], [11.805288, -0.0, 9.448762], [18.335132, 1.5195, 28.119756], [1.272795, 1.5195, 4.658374], [4.698391, 1.5195, 9.369765], [13.177618, -0.0, 4.709894], [16.626383, 0.0, 9.455391], [5.382451, 0.0, 14.169252], [5.592863, 1.5195, 4.741599], [9.012098, 1.5195, 9.481208], [12.401426, 1.5195, 14.155391], [14.71585, -0.0, 1.792934], [3.467701, 0.0, 6.517974], [6.892529, -0.0, 11.223535], [7.492118, 1.5195, 1.83131], [10.725331, 1.5195, 6.633488], [14.141437, 1.5195, 11.304096], [3.386266, 0.0, 2.943667], [6.813371, 0.0, 7.646122], [10.220615, -0.0, 12.33706], [10.849418, 1.5195, 2.783994], [14.312768, 1.5195, 7.549278], [3.050697, 1.5195, 12.26865], [13.328564, -0.0, 15.18065], [16.834939, 0.0, 19.850769], [5.565406, 0.0, 24.508106], [6.539486, 1.5195, 15.155686], [9.779515, 1.5195, 19.744343], [13.236343, 1.5195, 24.391876], [8.77444, 0.0, 15.063264], [12.100223, 0.0, 19.787382], [15.562464, 0.0, 24.438774], [15.879576, 1.5195, 15.340771], [4.785794, 1.5195, 19.985746], [8.25708, 1.5195, 24.650659], [3.686331, -0.0, 15.446773], [7.397824, 0.0, 20.00829], [10.847839, -0.0, 24.658104], [11.057544, 1.5195, 15.438378], [14.475257, 1.5195, 20.06879], [17.932845, 1.5195, 24.719078], [5.686662, -0.0, 17.458252], [9.172211, 0.0, 22.151215], [12.584863, -0.0, 26.791234], [12.802318, 1.5195, 17.613978], [16.252416, 1.5195, 22.25883], [19.706565, 1.5195, 26.903235], [15.26423, -0.0, 17.911988], [18.723383, 0.0, 22.564385], [7.47288, 0.0, 27.248269], [8.194162, 1.5195, 17.868197], [11.63089, 1.5195, 22.488694], [15.018627, 1.5195, 27.182245], [10.461098, 0.0, 17.769675], [13.909753, 0.0, 22.409286], [17.326747, -0.0, 27.074136], [17.577572, 1.5195, 17.824531], [6.344267, 1.5195, 22.411735], [9.825739, 1.5195, 27.113338], [15.206621, -0.0, 14.101223], [4.027501, 0.0, 18.796491], [7.491193, 0.0, 23.464799], [8.139628, 1.5195, 14.080592], [11.421084, 1.5195, 18.804277], [14.88411, 1.5195, 23.463049], [8.855258, 0.0, 18.79887], [12.291194, 0.0, 23.420079], [15.68782, -0.0, 28.093194], [15.899789, 1.5195, 18.864492], [19.370131, 1.5195, 23.486755], [2.197841, 1.5195, 0.077956], [10.30492, 0.0, 15.953733], [13.702468, 0.0, 20.595612], [17.163697, 0.0, 25.258859], [17.550332, 1.5195, 15.994103], [6.500325, 1.5195, 20.555576], [9.968674, 1.5195, 25.25039], [13.650531, 0.0, 17.027224], [17.108115, 0.0, 21.699031], [5.849145, 0.0, 26.374037], [6.614995, 1.5195, 16.999682], [10.039199, 1.5195, 21.593391], [13.449434, 1.5195, 26.249134]]}}, "run_times": ["r²SCAN relaxation of a strained layer in the DFT code, 2 runs (20 atoms): 32 to 40 s each on 16 vCPUs (AMD EPYC).", "r²SCAN bands and permittivity of a strained layer in the DFT code, 2 runs (20 atoms): 39 to 71 s each on 16 vCPUs (AMD EPYC, Intel Xeon).", "r²SCAN, HSE06, dielectric-dependent hybrid and spin–orbit levels of a strained layer in the DFT code, 2 runs (20 atoms): 39 to 43 s each on 16 vCPUs (AMD EPYC).", "r²SCAN relaxation of the superlattice (120 atoms): 51 s on 16 vCPUs (AMD EPYC)."]}